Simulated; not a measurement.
{"formula": "Li4ICl3", "space_group": "Pmn2_1", "property": "refractive index and optical absorption", "method": {"name": "r²SCAN by independent particles, moved to HSE06's gap, without excitons, local fields, phonons or spin–orbit coupling", "program": "dft", "known_error": "In our tests on 54 crystals with direct gaps over 1.2 eV, it missed the refractive index measured below the gap by 3% on average, while Abbe numbers were about a quarter too high, and absorption near the edge was often only half the measured."}, "notes": ["If p, d or f levels of I form a band edge, spin–orbit coupling mixes them, which can shrink the spread between polarisations.", "The onsets rest on HSE06's gap, which is too narrow in such halides, and leave out excitons, which lower a real edge and so take back part of that error. In our tests on five, that gap lay from 1.5 eV under the measured edge of absorption to 0.3 above it.", "The remaining notes are on the crystal's structure and ground state.", "The gap of a halide in r²SCAN is typically 25 to 35% too narrow, by our tests.", "With spin–orbit coupling a gap in r²SCAN is usually too narrow, so it needn't be nearer the real one than the gap without."], "caution": "Some of these results are doubtful; see the notes after them.", "values": {"refractive_index_at_long_wavelengths": 1.66, "electronic_permittivity": 2.77, "refractive_index_at_589_nm": 1.69, "refractive_index_at_589_nm_by_polarisation": {"along a": 1.68, "along b": 1.69, "along c": 1.7}, "birefringence_at_long_wavelengths": 0.012, "birefringence_at_589_nm": 0.013, "abbe_number": 39, "onset_of_direct_absorption_at_1_per_μm_eV": 6.22, "onset_above_band_gap_eV": 0.13, "onset_of_direct_absorption_at_10_per_μm_eV": 6.87, "direct_absorption_at_589_nm_per_μm": 0, "efficiency_of_an_ideal_solar_cell_0.5_μm_thick_by_direct_absorption_percent": 0.0}, "structure": {"cell": {"a": 8.124, "b": 7.049, "c": 6.48}, "sites": [["Li", "2a", 0, 0.1546, 0], ["Li", "2a", 0, 0.788, 0.4286], ["Li", "4b", 0.2274, 0.6499, 0.9261], ["I", "2a", 0, 0.1585, 0.5633], ["Cl", "2a", 0, 0.8149, 0.063], ["Cl", "4b", 0.2483, 0.339, 0.0616]], "relaxed_in": "r²SCAN", "starting_structure": "a calculated one from the Alexandria database"}, "ground_state": {"method": "r²SCAN", "program": "dft", "energy_above_hull_meV_per_atom": 14, "magnetic_order": "none"}, "notes_on_the_results": {"notes": ["Every transition is moved up by 0.48 eV, which makes the least direct gap 6.15 eV, as in HSE06. The band gap in HSE06 is 6.10 eV, and without phonons nothing is absorbed between the two.", "The transition across r²SCAN's least direct gap, at Γ, is allowed: its Kane energy 2|p|²/m is 1.81 eV, as a mean over polarisations (5.4 along a, 0.00 along b and 0.00 along c). Another strong transition lies only 0.09 eV higher, and isn't counted.", "Some polarisation reaches 1 per μm at 6.17 eV, and at 6.25 eV all of them do, a spread of 0.08 eV. By axis, it is first reached at 6.17 eV along a, 6.24 eV along b and 6.25 eV along c.", "Up to 13 eV, the mean ε₂, smoothed by 0.1 eV, has peaks of 4.2 at 7.7 eV, 5.6 at 9.7 eV and 3.9 at 10.7 eV.", "Spin–orbit coupling, which is left out, narrows the least direct gap by 0.25 eV, and may move the onsets by as much.", "The remaining notes are on the crystal's structure and ground state.", "The competing phase LiI in space group P6_3mc has its ions in tetrahedra, and isn't the usual form, which is rock salt."]}, "run_times": {"this_property": ["HSE06 single point with band energies (16 atoms, 3×3×3 k-mesh, bands at 7 k-points): 15 s on 16 vCPUs (Intel Xeon).", "r²SCAN single point with independent-particle optics (16 atoms, 48 k-points, 24-point k-mesh for the optics, 125 bands, k·p interpolation between the k-points): 99 s on 4 vCPUs (Intel Xeon).", "r²SCAN single point with independent-particle optics (16 atoms, 48 k-points, 1 k-point for the optics, 44 empty bands): 27 s on 4 vCPUs (Intel Xeon).", "Together these used 12 vCPU-minutes."]}}